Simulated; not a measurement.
{"formula": "C22H17As", "space_group": "P2_1", "property": "band gap", "method": {"name": "HSE06, without phonons or spin–orbit coupling, but for the values that name the coupling", "program": "dft", "known_error": ""}, "notes": ["HSE06's band edges were sought on its k-mesh, at points where the ground state's bands lie at or near their edges, and where its own levels pointed to a narrower gap. So a place that symmetry doesn't fix is usually taken from those bands, and is only rough.", "Coordinates of k are in the reciprocal axes of the conventional cell."], "structure": {"cell": {"a": 12.034, "b": 5.79, "c": 12.296, "beta": 114.77}, "sites": [["C", "2a", 0.0236, 0, 0.3016], ["C", "2a", 0.0207, 0.1919, 0.3644], ["C", "2a", 0.0375, 0.2532, 0.8802], ["C", "2a", 0.0492, 0.4586, 0.8252], ["C", "2a", 0.0995, 0.1955, 0.49], ["C", "2a", 0.1061, 0.2156, 1.0018], ["C", "2a", 0.1336, 0.6244, 0.8967], ["C", "2a", 0.1717, 0.0074, 0.537], ["C", "2a", 0.1887, 0.3823, 0.071], ["C", "2a", 0.2023, 0.5864, 0.0177], ["C", "2a", 0.2506, 0.9677, 0.6624], ["C", "2a", 0.2593, 0.1295, 0.7511], ["C", "2a", 0.271, 0.7731, 0.3748], ["C", "2a", 0.2967, 0.9586, 0.3169], ["C", "2a", 0.3185, 0.7627, 0.6998], ["C", "2a", 0.3317, 0.0873, 0.8712], ["C", "2a", 0.3474, 0.5802, 0.4065], ["C", "2a", 0.3913, 0.7214, 0.82], ["C", "2a", 0.398, 0.9508, 0.2903], ["C", "2a", 0.3983, 0.8827, 0.9064], ["C", "2a", 0.4497, 0.5737, 0.3808], ["C", "2a", 0.4744, 0.7582, 0.3219], ["H", "2a", 0.0268, 0.6215, 0.1726], ["H", "2a", 0.0389, 0.8378, 0.6758], ["H", "2a", 0.0945, 0.0559, 0.042], ["H", "2a", 0.0985, 0.3442, 0.5434], ["H", "2a", 0.1456, 0.7845, 0.8574], ["H", "2a", 0.2075, 0.289, 0.7262], ["H", "2a", 0.2425, 0.3564, 0.166], ["H", "2a", 0.2371, 0.1084, 0.2929], ["H", "2a", 0.2666, 0.7166, 0.0714], ["H", "2a", 0.313, 0.6335, 0.6337], ["H", "2a", 0.3276, 0.4342, 0.4509], ["H", "2a", 0.3338, 0.2131, 0.9375], ["H", "2a", 0.4173, 0.0956, 0.2448], ["H", "2a", 0.441, 0.56, 0.8465], ["H", "2a", 0.4527, 0.8455, 1.0002], ["H", "2a", 0.4467, 0.2508, 0.6993], ["H", "2a", 0.5096, 0.4243, 0.4068], ["As", "2a", 0.1287, 0.7712, 0.4127]], "relaxed_in": "r²SCAN+rVV10", "starting_structure": "a measured one from the Crystallography Open Database"}, "values": {"band_gap_eV": 2.59, "gap_type": "indirect", "valence_top_at": "zone-boundary point k = (0, 0, 0.5)", "conduction_bottom_at": "near k = (0.21, 0.45, 0.37)", "least_direct_gap_eV": 2.64, "least_direct_gap_at": "near k = (0, 0.44, 0.5)", "band_gap_with_spin_orbit_eV": 2.59}, "ground_state": {"method": "r²SCAN+rVV10", "program": "dft", "energy_above_hull_meV_per_atom": 193, "band_gap_eV": 2.01, "magnetic_order": "none"}, "notes_on_the_results": {"notes": ["Spin–orbit coupling doesn't change the gap in r²SCAN on this structure, and so is taken not to change HSE06's.", "The remaining notes are on the crystal's structure and ground state.", "Its volume ends 7% smaller than in the measured structure from which it began. The calculation leaves out thermal and zero-point expansion."]}, "run_times": {"this_property": ["HSE06 single point with band energies (80 atoms, 12 k-points, bands at 8 k-points): 2.3 min on 32 vCPUs (Intel Xeon).", "r²SCAN single point, 2 runs (80 atoms): 11 s (12 k-points) and 28 s (63 k-points) on 16 vCPUs (Intel Xeon).", "r²SCAN single point with band energies, 3 runs (80 atoms, 12 k-points): from 22 s (bands at 23 k-points) to 52 s (bands at 37 k-points) on 16 vCPUs (Intel Xeon), summing to 1.8 min.", "r²SCAN+SOC single point with band energies (80 atoms, 12 k-points, with a search for the band edges over many further k-points): 5.6 min on 16 vCPUs (Intel Xeon).", "Together these used 3.4 vCPU-hours.", "Of these, the runs added for a study of the band edges with spin–orbit coupling (methods run: r²SCAN, r²SCAN+SOC) used 2.1 vCPU-hours.", "A calculation may also rest on runs that weren't added for it."]}}